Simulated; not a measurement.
{"formula": "La2Au2In", "space_group": "P4/mbm", "property": "relaxed structure and formation energy", "method": {"name": "r²SCAN", "program": "our DFT code", "known_error": "On alloys and other crystals with few anions or none in our tests, it missed measured formation enthalpies by 0.05 eV per atom and volumes by 1.5% on average. Its competing phases and elements may have used any of our builds. Put on one zero, their energies agreed within 0.13 meV per atom in nine of ten, but about one magnetic run in fifty ended in another state."}, "notes": ["A learned potential took the relaxation's first steps, and DFT finished it. No distortion of lower symmetry was looked for, except any that an order of spins or orbitals brings, so the crystal may be unstable against one.", "The values with spin–orbit coupling rest on a further run, with no atom moved. All the others leave it out. In our tests on six compounds, our DFT code and VASP differed by 0.01 eV per atom on average in the coupling's effect on the formation energy.", "The hull is built from a list of measured and predicted phases of these elements, in the same method. Most of those were relaxed by a learned potential and then loosely by DFT, which in a few left the potential's cell as it was.", "In our tests the cohesive energies of 22 transition metals missed by 0.4 eV per atom on average, and a compound carries its elements' errors in proportion.", "The states at the Fermi level are averaged over about 0.1 eV.", "The formation energy is relative to double hcp La, fcc Au and tetragonal In.", "Our list of phases has no other structure of this formula, so none was compared."], "structure": {"cell": {"a": 8.183, "c": 3.994}, "sites": [["La", "4g", 0.1748, 0.6748, 0], ["Au", "4h", 0.3739, 0.8739, 0.5], ["In", "2b", 0, 0, 0.5]], "relaxed_in": "r²SCAN", "before_relaxation": {"source": "a calculated one from the Alexandria database", "space_group": "P4/mbm", "cell": {"a": 8.228, "c": 3.989}, "sites": [["La", "4g", 0.1743, 0.6743, 0], ["Au", "4h", 0.3735, 0.8735, 0.5], ["In", "2b", 0, 0, 0.5]]}}, "values": {"formation_energy_eV_per_atom": -0.899, "energy_above_hull_meV_per_atom": 0, "cohesive_energy_eV_per_atom": 4.32, "band_gap_eV": 0.0, "states_at_fermi_level_per_eV_per_atom": 0.68, "unenhanced_sommerfeld_coefficient_mJ_per_K2_per_mol_of_atoms": 1.61, "density_g_per_cm3": 9.77, "volume_Å3_per_atom": 26.75, "magnetic_order": "none", "formation_energy_with_spin_orbit_eV_per_atom": -0.919, "band_gap_with_spin_orbit_eV": 0.0, "states_at_fermi_level_with_spin_orbit_per_eV_per_atom": 0.65, "dimensions_of_bonding": 3, "is_polar": false, "nearest_neighbours_Å": {"Au–Au": 2.92, "La–Au": 3.05, "Au–In": 3.23}, "neighbours": {"La": "6 Au (2 at 3.05 and 4 at 3.20 Å), 4 In at 3.62 Å and 3 La (2 at 3.99 and 1 at 4.05 Å)", "Au": "1 Au at 2.92 Å, 6 La (2 at 3.05 and 4 at 3.20 Å) and 2 In at 3.23 Å", "In": "4 Au at 3.23 Å and 8 La at 3.62 Å"}, "shortest_distances_of_other_pairs_Å": {"In–In": 3.99}, "lowest_mixture_of_other_formulas": [{"formula": "LaAuIn", "space_group": "P-62m", "share_of_atoms": 0.6, "formation_energy_eV_per_atom": -0.866, "structure_is_from": "the Materials Project"}, {"formula": "LaAu", "space_group": "Cmcm", "share_of_atoms": 0.4, "formation_energy_eV_per_atom": -0.9, "structure_is_from": "the Materials Project"}], "energy_above_that_mixture_meV_per_atom": -19}, "notes_on_the_results": {"notes": ["The relaxed crystal is itself among the listed phases, one built by analogy with a form of Tm₂Au₂In.", "No lower state came from starting with parallel or opposed spins."]}, "run_times": {"relaxation_and_ground_state": ["The learned potential PET-MAD, first guess at the structure, which DFT may not use (10 atoms): 12 s on 4 vCPUs (Intel Xeon).", "Our DFT code, r²SCAN single point, 10 runs: from 10 s (10 atoms, 108 k-points, light settings) to 37 s (20 atoms, 54 k-points, spin-polarised, light settings) on 4 vCPUs (AMD EPYC), summing to 3.8 min.", "Our DFT code, r²SCAN single point (20 atoms, 54 k-points, spin-polarised, light settings): 19 s on 16 vCPUs (AMD EPYC).", "Our DFT code, r²SCAN relaxation (10 atoms, 160 k-points, 5 steps): 10 s on 16 vCPUs (AMD EPYC).", "Our DFT code, r²SCAN single point with band energies (10 atoms, 160 k-points, bands at 109 k-points): 13 s on 16 vCPUs (AMD EPYC).", "Our DFT code, r²SCAN single point with density of states (10 atoms, 64 k-points, 512-point k-mesh for the density of states): 22 s on 4 vCPUs (AMD EPYC).", "Our DFT code, r²SCAN+SOC single point with density of states (10 atoms, 64 k-points, 512-point k-mesh for the density of states): 29 s on 16 vCPUs (AMD EPYC).", "Together these used 36 vCPU-minutes."]}}